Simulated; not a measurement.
{"formula": "YCuS2", "space_group": "Pnma", "property": "refractive index and optical absorption", "method": {"name": "r²SCAN by independent particles, moved to HSE06's gap, without excitons, local fields, phonons or spin–orbit coupling", "program": "dft", "known_error": "In our tests on 54 crystals with direct gaps over 1.2 eV, it missed the refractive index measured below the gap by 3% on average, while Abbe numbers were about a quarter too high, and absorption near the edge was often only half the measured."}, "notes": ["The onsets share the error of HSE06's gap. In our tests on 80 compounds of Cu or Ag, HSE06 missed the measured gap by 0.35 eV on average, and was usually too narrow.", "The remaining notes are on the crystal's structure and ground state.", "r²SCAN puts Cu's and Ag's filled d levels too high, so such a compound's gap is typically 0.6 to 1.1 eV too narrow, and can close."], "values": {"refractive_index_at_long_wavelengths": 2.57, "electronic_permittivity": 6.6, "refractive_index_at_589_nm": 2.78, "refractive_index_at_589_nm_by_polarisation": {"along a": 2.66, "along b": 2.82, "along c": 2.85}, "birefringence_at_long_wavelengths": 0.122, "birefringence_at_589_nm": 0.187, "abbe_number": null, "onset_of_direct_absorption_at_1_per_μm_eV": 2.95, "onset_above_band_gap_eV": 0.28, "onset_of_direct_absorption_at_10_per_μm_eV": 3.27, "direct_absorption_at_589_nm_per_μm": 0, "efficiency_of_an_ideal_solar_cell_0.5_μm_thick_by_direct_absorption_percent": 4.8}, "structure": {"cell": {"a": 13.449, "b": 3.947, "c": 6.245}, "sites": [["Y", "4c", 0.1344, 0.25, 0.0023], ["Cu", "4c", 0.4564, 0.25, 0.1214], ["S", "4c", 0.2978, 0.25, 0.2562], ["S", "4c", 0.4612, 0.25, 0.7461]], "relaxed_in": "r²SCAN", "starting_structure": "a measured one from the Crystallography Open Database"}, "ground_state": {"method": "r²SCAN", "program": "dft", "energy_above_hull_meV_per_atom": 0, "magnetic_order": "none"}, "notes_on_the_results": {"notes": ["Every transition is moved up by 0.76 eV, which makes the least direct gap 2.75 eV, as in HSE06. The band gap in HSE06 is 2.67 eV, and without phonons nothing is absorbed between the two.", "The transition across r²SCAN's least direct gap, at Γ, is forbidden or nearly so: its Kane energy 2|p|²/m is under 0.01 eV. The first transition at that point whose mean Kane energy is 1 eV or more lies 0.58 eV higher.", "Some polarisation reaches 1 per μm at 2.92 eV, and at 3.01 eV all of them do, a spread of 0.09 eV. By axis, it is first reached at 3.01 eV along a, 2.92 eV along b and 2.96 eV along c.", "Up to 10 eV, the mean ε₂, smoothed, has peaks of 8.6 at 3.7 eV and 7.1 at 7.1 eV.", "The mean index rises by 0.2070 from 656 to 486 nm, for an Abbe number of 8.6, which doesn't count, since the crystal absorbs at or near those wavelengths.", "Sunlight (AM1.5G) offers 4.3 mA/cm² above the band gap of 2.67 eV, of which a film 500 nm thick on a mirror, with no reflection at its front, absorbs 2.2. With only the radiative loss of a perfect absorber with that gap, a film's efficiency would be 4.8%."]}, "run_times": {"this_property": ["HSE06 single point with band energies (16 atoms, 30 k-points, bands at 4 k-points): 2.3 min on 16 vCPUs (AMD EPYC).", "r²SCAN single point with independent-particle optics, 2 runs (16 atoms, 60 k-points): 20 s (1 k-point for the optics, 47 empty bands) and 5.0 min (84 empty bands) on 4 vCPUs (AMD EPYC).", "Together these used 58 vCPU-minutes."]}}